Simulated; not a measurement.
{"formula": "Sc4MgRu3", "space_group": "P4/mmm", "property": "Mössbauer parameters", "of": {"nucleus": "99Ru"}, "method": {"name": "r²SCAN", "program": "dft", "known_error": "In our tests its isomer shifts missed 11 measured ones by 0.06 mm/s on average, of a range of 1.9."}, "notes": ["The parameters are for atoms at rest. Velocities are for the γ ray of 89.4 keV. The coupling is eQVzz, for the excited level's tabulated quadrupole moment Q of +231 mb (Stone, IAEA, INDC(NDS)-0833, 2021). A site's number counts its element's sites in the structure's order.", "The isomer shift is against Ru metal, from the density at the nucleus by a straight line that is fitted to the measured shifts of 11 sites. Four of those are complex ions, which we calculated in salts of our own choice. We haven't compared this nucleus's calculated couplings with measured ones."], "caution": "Some of these results are doubtful; see the notes after them.", "values": {"sites": {"Ru1": {"isomer_shift_mm_per_s": -0.13, "quadrupole_coupling_mm_per_s": 0.02}, "Ru2": {"isomer_shift_mm_per_s": -0.06, "quadrupole_coupling_mm_per_s": 0.26, "Vzz_1e21_V_per_m2": 3.36, "asymmetry": 0, "Vzz_axis": "along c"}}, "mean_isomer_shift_mm_per_s": -0.08}, "structure": {"cell": {"a": 3.229, "c": 13.993}, "sites": [["Sc", "2g", 0, 0, 0.1669], ["Sc", "2g", 0, 0, 0.3878], ["Mg", "1c", 0.5, 0.5, 0], ["Ru", "1d", 0.5, 0.5, 0.5], ["Ru", "2h", 0.5, 0.5, 0.2683]], "relaxed_in": "r²SCAN", "starting_structure": "a guess, made by putting other elements into another crystal's structure, and relaxing or resizing it with learned potentials"}, "ground_state": {"method": "r²SCAN", "program": "dft", "energy_above_hull_meV_per_atom": 0, "magnetic_order": "none"}, "notes_on_the_results": {"notes": ["At Ru1, a coarser mesh of k-points changes the quadrupole coupling by 0.01 mm/s.", "So its gradient, in 10²¹ V/m², isn't given as a value: Vzz = +0.30 along c and η = 0.", "By Löwdin's projections, Ru1's d orbitals hold 7.63 electrons, and dxy + dx²−y² − (dxz + dyz)/2 − dz² is −0.02, with z along the axis of Vzz; Ru2's d orbitals hold 7.60 electrons, and dxy + dx²−y² − (dxz + dyz)/2 − dz² is −0.04, with z along the axis of Vzz. These counts move charge from anions to cations, so they compare only between sites with like neighbours, and to about 0.03 electron. A positive imbalance makes Vzz more positive, but uneven p orbitals, which aren't counted, often outweigh it."]}, "run_times": {"this_property": ["r²SCAN single point with electric field gradients (8 atoms, 2,592 k-points): 13 s on 16 vCPUs (AMD EPYC).", "r²SCAN single point with electric field gradients (8 atoms, 1,200 k-points): 21 s on 4 vCPUs (AMD EPYC).", "r²SCAN single point (8 atoms, 676 k-points): 23 s on 4 vCPUs (AMD EPYC).", "Together these used 6.4 vCPU-minutes."]}}